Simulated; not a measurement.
{"formula": "K2Be3Mn2F12", "space_group": "P2_13", "property": "band gap", "method": {"name": "HSE06, without phonons or spin–orbit coupling", "program": "dft"}, "notes": ["The least direct gap is taken within one spin.", "Excitations within a partly filled d shell can absorb light far below this gap.", "The remaining notes are on the crystal's structure and ground state.", "r²SCAN+U can choose the wrong magnetic order, or give one to a crystal that really has none."], "caution": "The crystal's structure or ground state is in some doubt; see the notes after the results.", "values": {"band_gap_eV": 5.77, "gap_type": "between opposite spins", "valence_top_at": "X", "conduction_bottom_at": "Γ", "least_direct_gap_eV": 5.86, "least_direct_gap_at": "Γ", "sizes_of_the_largest_moments_within_atomic_spheres_μB": {"Mn": 4.29}}, "structure": {"cell": {"a": 10.121}, "sites": [["K", "4a", 0.0472, 0.0472, 0.0472], ["K", "4a", 0.8059, 0.8059, 0.8059], ["Be", "12b", 0.012, 0.2218, 0.3746], ["Mn", "4a", 0.3289, 0.3289, 0.3289], ["Mn", "4a", 0.5897, 0.5897, 0.5897], ["F", "12b", 0.0075, 0.0836, 0.7316], ["F", "12b", 0.0097, 0.0802, 0.3172], ["F", "12b", 0.0428, 0.8211, 0.2274], ["F", "12b", 0.0821, 0.8474, 0.7601]], "relaxed_in": "r²SCAN+U (U = 1.7 eV on Mn)", "starting_structure": "a measured one from the Crystallography Open Database"}, "ground_state": {"method": "r²SCAN+U", "program": "dft", "energy_above_hull_meV_per_atom": 5, "band_gap_eV": 4.65, "magnetic_order": "ferrimagnetic", "kind_of_order_is_decided_in_this_method": false}, "notes_on_the_results": {"notes": ["The valence top is in the spin of the positive moments, and the conduction bottom in the other.", "The remaining notes are on the crystal's structure and ground state.", "The magnetic order is undecided, since the lowest states are too close to rank with confidence. Its opposed Mn moments are equal, as in an antiferromagnet, and it counts as ferrimagnetic only because no symmetry relates their sites."], "on_the_method": {"known_error": "We have no test on such salts of divalent manganese, and in our tests on ten ionic halides without moments, to which it gave 4 to 6 eV, HSE06 was 1.1 to 2.6 eV narrower than the measured band gap."}}, "run_times": {"this_property": ["HSE06 single point with band energies (76 atoms, 4 k-points, bands at 2 k-points, spin-polarised): 58 s on 32 vCPUs (Intel Xeon)."]}}